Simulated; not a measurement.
{"formula": "Y3GeTe2", "space_group": "C2/c", "property": "relaxed structure and formation energy", "method": {"name": "r²SCAN+rVV10", "program": "dft"}, "notes": ["A learned potential took the relaxation's first steps, and DFT finished it. No distortion of lower symmetry was looked for, except any that an order of spins or orbitals brings, so the crystal may be unstable against one.", "The values with spin–orbit coupling rest on a further run, with no atom moved. All the others leave it out.", "The hull is built from a list of measured and predicted phases of these elements, in the same method. Most of those were relaxed by a learned potential and then loosely by DFT, which in a few left the potential's cell as it was.", "In our tests the cohesive energies of 22 transition metals missed by 0.4 eV per atom on average, and a compound carries its elements' errors in proportion.", "The states at the Fermi level are averaged over about 0.1 eV.", "A label such as Y1 counts that element's sites, in the structure's order.", "The formation energy is relative to hcp Y (ferromagnetic in r²SCAN+rVV10, unlike the real metal; the moments lower that metal by about 40 meV per Y atom), diamond Ge and trigonal Te."], "values": {"formation_energy_eV_per_atom": -1.512, "energy_above_hull_meV_per_atom": 15, "cohesive_energy_eV_per_atom": 5.2, "band_gap_eV": 0.0, "states_at_fermi_level_per_eV_per_atom": 0.31, "unenhanced_sommerfeld_coefficient_mJ_per_K2_per_mol_of_atoms": 0.73, "density_g_per_cm3": 5.91, "volume_Å3_per_atom": 27.84, "magnetic_order": "none", "formation_energy_with_spin_orbit_eV_per_atom": -1.506, "band_gap_with_spin_orbit_eV": 0.0, "states_at_fermi_level_with_spin_orbit_per_eV_per_atom": 0.31, "dimensions_of_bonding": 3, "is_polar": false, "nearest_neighbours_Å": {"Y–Ge": 2.88, "Y–Te": 3.04}, "neighbours": {"Y1": "2 Ge at 2.97 Å and 4 Te (2 at 3.04 and 2 at 3.05 Å)", "Y2": "2 Ge at 2.88 Å and 4 Te at 3.05 to 3.22 Å", "Ge": "6 Y (4 at 2.88 and 2 at 2.97 Å) [octahedron, angles 82 to 94°]", "Te1": "6 Y (2 at 3.04, 2 at 3.09 and 2 at 3.16 Å) [TeY₆ octahedron, angles 80 to 95°]", "Te2": "6 Y (4 at 3.05 and 2 at 3.22 Å) [TeY₆ octahedron, angles 83 to 99°]"}, "shortest_distances_of_other_pairs_Å": {"Y–Y": 3.79}, "lowest_mixture_of_other_formulas": [{"formula": "Y8Ge3Te5", "space_group": "R-3m", "share_of_atoms": 0.667, "formation_energy_eV_per_atom": -1.502, "structure_is_by_analogy": true}, {"formula": "Y4GeTe3", "space_group": "Cmmm", "share_of_atoms": 0.333, "formation_energy_eV_per_atom": -1.54, "structure_is_from": "Alexandria"}], "energy_above_that_mixture_meV_per_atom": 3}, "structure": {"cell": {"a": 7.504, "b": 12.808, "c": 7.382, "beta": 109.65}, "sites": [["Y", "4c", 0.25, 0.25, 0], ["Y", "8f", 0.2172, 0.0738, 0.4954], ["Ge", "4e", 0, 0.9106, 0.25], ["Te", "4e", 0, 0.2586, 0.25], ["Te", "4e", 0, 0.581, 0.25]], "relaxed_in": "r²SCAN+rVV10", "before_relaxation": {"source": "a calculated one from the Alexandria database", "space_group": "C2/c", "cell": {"a": 7.544, "b": 12.887, "c": 7.418, "beta": 109.61}, "sites": [["Y", "4c", 0.25, 0.25, 0], ["Y", "8f", 0.2166, 0.0736, 0.4942], ["Ge", "4e", 0, 0.91, 0.25], ["Te", "4e", 0, 0.2591, 0.25], ["Te", "4e", 0, 0.5808, 0.25]]}}, "notes_on_the_results": {"notes": ["Through its 4 Te, Y1 shares edges with 4 Y, and corners with 12 Y (Y–Te–Y 86 to 176°). Through its 4 Te, Y2 shares edges with 5 Y, and corners with 10 Y (Y–Te–Y 80 to 177°). That count leaves out Ge.", "The crystal lies 15 meV per atom above another structure of this formula, one built by analogy with a form of Ce₃GeTe₂, in space group C2/m. That structure has a formation energy of −1.526 eV per atom and 27.9 Å³ per atom, and is listed with 12 atoms in its primitive cell. On its own mesh of k-points, that structure's gap is zero in r²SCAN+rVV10.", "The relaxed crystal is itself among the listed phases, one from Alexandria.", "No lower state came from starting with parallel spins."], "on_the_method": {"known_error": "On compounds with a large volume per atom in our tests, it missed measured formation enthalpies by 0.06 eV per atom and volumes by 1.7% on average. Its competing phases and elements may have used any of our builds. Put on one zero, their energies agreed within 0.13 meV per atom in nine of ten, but about one magnetic run in fifty ended in another state."}}, "run_times": {"relaxation_and_ground_state": ["The learned potential PET-MAD, first guess at the structure, which DFT may not use (12 atoms): 10 s on 4 vCPUs (AMD EPYC).", "r²SCAN+rVV10 single point (12 atoms, 3×3×3 k-mesh, spin-polarised): 27 s on 4 vCPUs (Intel Xeon).", "r²SCAN+rVV10 single point, 4 runs (12 atoms): from 11 s (96 k-points, light settings) to 15 s (288 k-points) on 16 vCPUs (Intel Xeon), summing to 53 s.", "r²SCAN+rVV10 relaxation (12 atoms, 5×5×5 k-mesh, 5 steps): 27 s on 16 vCPUs (Intel Xeon).", "r²SCAN+rVV10 single point with band energies (12 atoms, 135 k-points, bands at 211 k-points): 20 s on 16 vCPUs (Intel Xeon).", "r²SCAN+rVV10 single point with density of states (12 atoms, 4×4×4 k-mesh, 8×8×8 k-mesh for the density of states): 15 s on 16 vCPUs (Intel Xeon).", "r²SCAN+rVV10+SOC single point with density of states (12 atoms, 4×4×4 k-mesh, 8×8×8 k-mesh for the density of states): 68 s on 16 vCPUs (Intel Xeon).", "Together these used 51 vCPU-minutes."]}}